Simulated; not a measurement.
{"formula": "YMg5Au2", "space_group": "Immm", "property": "electric field gradients and quadrupole couplings", "method": {"name": "r²SCAN", "program": "dft", "known_error": "These runs use's own PAW data, which differ from the ground state's."}, "notes": ["The gradients are for atoms at rest. Vzz is the tensor's principal value of largest size. A coupling is the size of eQVzz/h, for the isotope's tabulated quadrupole moment Q (Stone, IAEA, INDC(NDS)-0833, 2021). A site's number counts its element's sites in the structure's order.", "Spin–orbit coupling is left out, which can move the gradients at and beside Au. In our tests it moved some heavy elements' by next to nothing, and Bi's in Bi₂Se₃ by over half."], "caution": "Some of these results are doubtful; see the notes after them.", "values": {"sites": {"Y": {"Vzz_1e21_V_per_m2": 8.84, "asymmetry": 0.03}, "Mg1": {"Vzz_1e21_V_per_m2": -1.59, "asymmetry": 0.16, "isotope": "25Mg", "quadrupole_coupling_size_MHz": 7.66, "highest_NQR_line_MHz": 2.29}, "Mg2": {"Vzz_1e21_V_per_m2": -1.06, "asymmetry": 0.11, "isotope": "25Mg", "quadrupole_coupling_size_MHz": 5.08, "highest_NQR_line_MHz": 1.52}, "Au": {"Vzz_1e21_V_per_m2": 14.5, "asymmetry": 0.08, "Vzz_axis": "along a", "isotope": "197Au", "quadrupole_coupling_size_MHz": 192, "highest_NQR_line_MHz": 96.2}}}, "structure": {"cell": {"a": 3.93, "b": 8.482, "c": 10.432}, "sites": [["Y", "2a", 0, 0, 0], ["Mg", "2d", 0.5, 0, 0.5], ["Mg", "8l", 0, 0.1898, 0.3461], ["Au", "4j", 0.5, 0, 0.2264]], "relaxed_in": "r²SCAN", "starting_structure": "a guess, made by putting other elements into a known structure and scaling its cell"}, "ground_state": {"method": "r²SCAN", "program": "dft", "energy_above_hull_meV_per_atom": 36, "magnetic_order": "none"}, "notes_on_the_results": {"notes": ["By Löwdin's projections in the DFT code, Au's d orbitals hold 9.77 electrons, and dxy + dx²−y² − (dxz + dyz)/2 − dz² is 0.00, with z along the axis of Vzz. These counts move charge from anions to cations, so they compare only between sites with like neighbours, and to about 0.03 electron. A positive imbalance makes Vzz more positive, but uneven p orbitals, which aren't counted, often outweigh it.", "The gradient at Au is less sure than the known error says. Those of linear gold(I) were 11 to 38% too small, and those of square-planar gold(III) up to 1.9 mm/s off, most of all where the measured one is near zero.", "At Y, Mg1 and Mg2, a coarser mesh of k-points may change the gradient by up to a quarter, or by 0.04 × 10²¹ V/m² where it is small."]}, "run_times": {"this_property": ["r²SCAN single point with electric field gradients (8 atoms, 2,304 k-points): 96 s on 4 vCPUs (Intel Xeon).", "r²SCAN single point with electric field gradients on a coarser k-mesh as a check (8 atoms, 1,080 k-points): 63 s on 4 vCPUs (Intel Xeon).", "r²SCAN single point (8 atoms, 640 k-points): 25 s on 4 vCPUs (AMD EPYC).", "Together these used 12 vCPU-minutes."]}}